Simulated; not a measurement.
{"series": "On fluorinated anatase TiO₂(101), with 10.3 F per nm², one Ti atom takes 2 of an anionic ligand in exchange for the surface's halide", "what_changes": "the ligand", "about": "These values are gathered from the members' own records, and the series may have further members that aren't given here. A pair of members is compared in the methods that have both. The methods disagree on it if two put it in opposite orders, each by more than any stated margin, and it's otherwise too close to tell if one is within that margin. Signs are counted likewise. A percentage is null where the mean size is within the margin. Agreement between methods doesn't show that they're right.", "quantities": [{"quantity": "the energy to take up the last ligand from its acid, in eV", "methods_and_checks": ["A model of a step in thermal atomic layer etching. Materials and reagents are varied systematically, so this pair needn't be a known or workable etch. Each value is the energy of its equation's right side less the left, so a large positive one is a very unfavourable step. What isn't in square brackets is a gas. Each gas is the one written molecule, though some would condense or form dimers, as those of Al and Ga do strongly. Plane-wave PAW DFT, with no zero-point terms. Learned potentials proposed the structures, r²SCAN+rVV10 converged them, and any other method is a single point on those. RPBE has no dispersion term, so can put a state that dispersion binds, as it does a large adsorbed molecule, far too high. This sort missed our check against the temperatures at which chlorosilanes and TiCl₄ begin to etch fluoride powders, which tests only an order. Over 17 cases, the energy of an atom's whole removal from one flat face in r²SCAN+rVV10 put 28 of 38 like pairs (74%) in the measured order, where the mark was 75% and chance gives 50%. Those cases rest on seven slabs, and no other ligand or sort of surface was tested. With two or more ligands on the atom, one search alone can miss a far lower form. "], "members": [{"member": "CH₃", "note": "[Ti with 1 CH₃] + CH₄ → [Ti with 2 CH₃] + HF. By a learned potential, the surface with 2 CH₃ on its Ti atom and 2 F fewer is metastable by about 2.6 eV.", "r²SCAN+rVV10": 2.6, "HSE06-D3(BJ)": 2.39, "rev-vdW-DF2": 2.5, "RPBE": 2.81, "ωB97M-V": 2.52}, {"member": "Cl", "note": "[Ti with 1 Cl] + HCl → [Ti with 2 Cl] + HF. By a learned potential, the surface with 2 Cl on its Ti atom and 2 F fewer is metastable by about 0.2 eV.", "r²SCAN+rVV10": 0.38, "HSE06-D3(BJ)": 0.21, "rev-vdW-DF2": 0.34, "RPBE": 0.57, "ωB97M-V": 0.37}, {"member": "H", "note": "[Ti with 1 H] + H₂ → [Ti with 2 H] + HF. By a learned potential, the surface with 2 H on its Ti atom and 2 F fewer is metastable by about 2.7 eV.", "r²SCAN+rVV10": 1.71, "HSE06-D3(BJ)": 1.42, "rev-vdW-DF2": 1.64, "RPBE": 1.52, "ωB97M-V": 1.48}, {"member": "HCOO", "note": "[Ti with 1 HCOO] + HCOOH → [Ti with 2 HCOO] + HF.", "r²SCAN+rVV10": 0.27, "HSE06-D3(BJ)": 0.46, "rev-vdW-DF2": 0.31, "RPBE": 0.71, "ωB97M-V": 0.35}, {"member": "I", "note": "[Ti with 1 I] + HI → [Ti with 2 I] + HF. By a learned potential, the surface with 2 I on its Ti atom and 2 F fewer is metastable by about 0.6 eV.", "r²SCAN+rVV10": 0.68, "HSE06-D3(BJ)": 0.34, "rev-vdW-DF2": 0.65, "RPBE": 1.03}, {"member": "Me₂amd", "note": "[Ti with 1 Me₂amd] + H(Me₂amd) → [Ti with 2 Me₂amd] + HF. With 2 Me₂amd, a ligand is mainly bonded to a neighbouring Ti atom. Me₂amd is N,N'-dimethylacetamidinate. By a learned potential, the surface with 2 Me₂amd on its Ti atom and 2 F fewer is metastable by about 0.2 eV.", "r²SCAN+rVV10": 0.56, "HSE06-D3(BJ)": 0.52, "rev-vdW-DF2": 0.58, "RPBE": 1.82}, {"member": "NMe₂", "note": "[Ti with 1 NMe₂] + HNMe₂ → [Ti with 2 NMe₂] + HF. NMe₂ is dimethylamide. By a learned potential, the surface with 2 NMe₂ on its Ti atom and 2 F fewer is metastable by about 0.6 eV.", "r²SCAN+rVV10": 1.12, "HSE06-D3(BJ)": 1.01, "rev-vdW-DF2": 1.14, "RPBE": 2.19}, {"member": "acac", "note": "[Ti with 1 acac] + Hacac → [Ti with 2 acac] + HF. acac is acetylacetonate. Its own record lists a doubt.", "r²SCAN+rVV10": 0.26, "HSE06-D3(BJ)": 0.31, "rev-vdW-DF2": 0.33, "RPBE": 1.3, "ωB97M-V": 0.22}, {"member": "hfac", "note": "[Ti with 1 hfac] + Hhfac → [Ti with 2 hfac] + HF. With 2 hfac, a ligand is mainly bonded to a neighbouring Ti atom. hfac is hexafluoroacetylacetonate. Its own record lists a doubt.", "r²SCAN+rVV10": 0.38, "HSE06-D3(BJ)": 0.56, "rev-vdW-DF2": 0.5, "RPBE": 1.41, "ωB97M-V": 0.36}], "agreement": {"margin": 0.03, "all methods but RPBE": {"on_each_member's_sign": {"agree": 9, "disagree": 0}, "on_each_pair's_order": {"agree": 26, "disagree": 6, "too_close_to_tell": 4}}, "all methods": {"on_each_member's_sign": {"agree": 9, "disagree": 0}, "on_each_pair's_order": {"agree": 24, "disagree": 10, "too_close_to_tell": 2}}, "HSE06-D3(BJ) against r²SCAN+rVV10": {"on_each_member's_sign": {"agree": 9, "disagree": 0}, "on_each_pair's_order": {"agree": 27, "disagree": 6, "too_close_to_tell": 3}, "mean_difference": -0.0822, "mean_absolute_difference_as_percent_of_the_mean_size": 19.8, "mean_absolute_difference_in_changes_between_members_as_percent_of_their_mean_size": 27.0}, "rev-vdW-DF2 against r²SCAN+rVV10": {"on_each_member's_sign": {"agree": 9, "disagree": 0}, "on_each_pair's_order": {"agree": 32, "disagree": 0, "too_close_to_tell": 4}, "mean_difference": 0.00333, "mean_absolute_difference_as_percent_of_the_mean_size": 6.4, "mean_absolute_difference_in_changes_between_members_as_percent_of_their_mean_size": 9.8}, "ωB97M-V against r²SCAN+rVV10": {"on_each_member's_sign": {"agree": 6, "disagree": 0}, "on_each_pair's_order": {"agree": 11, "disagree": 0, "too_close_to_tell": 4}, "mean_difference": -0.05, "mean_absolute_difference_as_percent_of_the_mean_size": 8.2, "mean_absolute_difference_in_changes_between_members_as_percent_of_their_mean_size": 11.1}, "RPBE against r²SCAN+rVV10": {"on_each_member's_sign": {"agree": 9, "disagree": 0}, "on_each_pair's_order": {"agree": 27, "disagree": 7, "too_close_to_tell": 2}, "mean_difference": 0.6, "mean_absolute_difference_as_percent_of_the_mean_size": 72.6, "mean_absolute_difference_in_changes_between_members_as_percent_of_their_mean_size": 69.7}}}, {"quantity": "the energy for the atom to leave with its ligands, in eV", "methods_and_checks": ["A model of a step in thermal atomic layer etching. Materials and reagents are varied systematically, so this pair needn't be a known or workable etch. Each value is the energy of its equation's right side less the left, so a large positive one is a very unfavourable step. What isn't in square brackets is a gas. Each gas is the one written molecule, though some would condense or form dimers, as those of Al and Ga do strongly. Plane-wave PAW DFT, with no zero-point terms. Learned potentials proposed the structures, r²SCAN+rVV10 converged them, and any other method is a single point on those. RPBE has no dispersion term, so can put a state that dispersion binds, as it does a large adsorbed molecule, far too high. This sort missed our check against the temperatures at which chlorosilanes and TiCl₄ begin to etch fluoride powders, which tests only an order. Over 17 cases, the energy of an atom's whole removal from one flat face in r²SCAN+rVV10 put 28 of 38 like pairs (74%) in the measured order, where the mark was 75% and chance gives 50%. Those cases rest on seven slabs, and no other ligand or sort of surface was tested. With two or more ligands on the atom, one search alone can miss a far lower form. "], "members": [{"member": "CH₃", "note": "[Ti with 2 CH₃] → [vacancy] + TiF₂(CH₃)₂. Around the vacancy, 1 of the surface's own O has changed site. That state's energy includes this, on which the methods can differ much. By a learned potential, the surface with 2 CH₃ on its Ti atom and 2 F fewer is metastable by about 2.6 eV.", "r²SCAN+rVV10": 3.32, "HSE06-D3(BJ)": 3.49, "rev-vdW-DF2": 2.64, "RPBE": 0.53, "ωB97M-V": 3.31}, {"member": "Cl", "note": "[Ti with 2 Cl] → [vacancy] + TiF₂Cl₂. Around the vacancy, 1 of the surface's own O has changed site. That state's energy includes this, on which the methods can differ much. By a learned potential, the surface with 2 Cl on its Ti atom and 2 F fewer is metastable by about 0.2 eV.", "r²SCAN+rVV10": 3.37, "HSE06-D3(BJ)": 3.59, "rev-vdW-DF2": 2.73, "RPBE": 0.75, "ωB97M-V": 3.39}, {"member": "H", "note": "[Ti with 2 H] → [vacancy] + TiH₂F₂. Around the vacancy, 1 of the surface's own O has changed site. That state's energy includes this, on which the methods can differ much. By a learned potential, the surface with 2 H on its Ti atom and 2 F fewer is metastable by about 2.7 eV.", "r²SCAN+rVV10": 4.23, "HSE06-D3(BJ)": 4.38, "rev-vdW-DF2": 3.63, "RPBE": 2.12, "ωB97M-V": 4.09}, {"member": "HCOO", "note": "[Ti with 2 HCOO] → [vacancy] + TiF₂(HCOO)₂. Around the vacancy, 1 of the surface's own O has changed site. That state's energy includes this, on which the methods can differ much.", "r²SCAN+rVV10": 3.46, "HSE06-D3(BJ)": 3.45, "rev-vdW-DF2": 2.82, "RPBE": 0.71, "ωB97M-V": 3.43}, {"member": "I", "note": "[Ti with 2 I] → [vacancy] + TiF₂I₂. Around the vacancy, 1 of the surface's own O has changed site. That state's energy includes this, on which the methods can differ much. By a learned potential, the surface with 2 I on its Ti atom and 2 F fewer is metastable by about 0.6 eV.", "r²SCAN+rVV10": 3.25, "HSE06-D3(BJ)": 3.69, "rev-vdW-DF2": 2.63, "RPBE": 0.38}, {"member": "Me₂amd", "note": "[Ti with 2 Me₂amd] → [vacancy] + TiF₂(Me₂amd)₂. With 2 Me₂amd, a ligand is mainly bonded to a neighbouring Ti atom. Around the vacancy, 1 of the surface's own O has changed site. That state's energy includes this, on which the methods can differ much. By a learned potential, the surface with 2 Me₂amd on its Ti atom and 2 F fewer is metastable by about 0.2 eV.", "r²SCAN+rVV10": 3.67, "HSE06-D3(BJ)": 3.68, "rev-vdW-DF2": 2.94, "RPBE": -0.21, "ωB97M-V": 3.67}, {"member": "NMe₂", "note": "[Ti with 2 NMe₂] → [vacancy] + TiF₂(NMe₂)₂. Around the vacancy, 1 of the surface's own O has changed site. That state's energy includes this, on which the methods can differ much. By a learned potential, the surface with 2 NMe₂ on its Ti atom and 2 F fewer is metastable by about 0.6 eV.", "r²SCAN+rVV10": 3.82, "HSE06-D3(BJ)": 3.95, "rev-vdW-DF2": 3.01, "RPBE": 0.09, "ωB97M-V": 3.9}, {"member": "acac", "note": "[Ti with 2 acac] → [vacancy] + TiF₂(acac)₂. Around the vacancy, 1 of the surface's own O has changed site. That state's energy includes this, on which the methods can differ much. Its own record lists a doubt.", "r²SCAN+rVV10": 3.38, "HSE06-D3(BJ)": 3.41, "rev-vdW-DF2": 2.66, "RPBE": -0.29, "ωB97M-V": 3.33}, {"member": "hfac", "note": "[Ti with 2 hfac] → [vacancy] + TiF₂(hfac)₂. With 2 hfac, a ligand is mainly bonded to a neighbouring Ti atom. Around the vacancy, 1 of the surface's own O has changed site. That state's energy includes this, on which the methods can differ much. Its own record lists a doubt.", "r²SCAN+rVV10": 2.94, "HSE06-D3(BJ)": 2.77, "rev-vdW-DF2": 2.12, "RPBE": -0.8, "ωB97M-V": 2.9}], "agreement": {"margin": 0.03, "all methods but RPBE": {"on_each_member's_sign": {"agree": 9, "disagree": 0}, "on_each_pair's_order": {"agree": 27, "disagree": 7, "too_close_to_tell": 2}}, "all methods": {"on_each_member's_sign": {"agree": 6, "disagree": 3}, "on_each_pair's_order": {"agree": 20, "disagree": 15, "too_close_to_tell": 1}}, "HSE06-D3(BJ) against r²SCAN+rVV10": {"on_each_member's_sign": {"agree": 9, "disagree": 0}, "on_each_pair's_order": {"agree": 27, "disagree": 7, "too_close_to_tell": 2}, "mean_difference": 0.108, "mean_absolute_difference_as_percent_of_the_mean_size": 4.2, "mean_absolute_difference_in_changes_between_members_as_percent_of_their_mean_size": 46.6}, "rev-vdW-DF2 against r²SCAN+rVV10": {"on_each_member's_sign": {"agree": 9, "disagree": 0}, "on_each_pair's_order": {"agree": 32, "disagree": 0, "too_close_to_tell": 4}, "mean_difference": -0.696, "mean_absolute_difference_as_percent_of_the_mean_size": 19.9, "mean_absolute_difference_in_changes_between_members_as_percent_of_their_mean_size": 22.3}, "ωB97M-V against r²SCAN+rVV10": {"on_each_member's_sign": {"agree": 8, "disagree": 0}, "on_each_pair's_order": {"agree": 26, "disagree": 0, "too_close_to_tell": 2}, "mean_difference": -0.0212, "mean_absolute_difference_as_percent_of_the_mean_size": 1.3, "mean_absolute_difference_in_changes_between_members_as_percent_of_their_mean_size": 16.2}, "RPBE against r²SCAN+rVV10": {"on_each_member's_sign": {"agree": 6, "disagree": 3}, "on_each_pair's_order": {"agree": 24, "disagree": 11, "too_close_to_tell": 1}, "mean_difference": -3.13, "mean_absolute_difference_as_percent_of_the_mean_size": 89.6, "mean_absolute_difference_in_changes_between_members_as_percent_of_their_mean_size": 173.4}}}, {"quantity": "the energy of the whole removal from this site, in eV", "methods_and_checks": ["A model of a step in thermal atomic layer etching. Materials and reagents are varied systematically, so this pair needn't be a known or workable etch. Each value is the energy of its equation's right side less the left, so a large positive one is a very unfavourable step. What isn't in square brackets is a gas. Each gas is the one written molecule, though some would condense or form dimers, as those of Al and Ga do strongly. Plane-wave PAW DFT, with no zero-point terms. Learned potentials proposed the structures, r²SCAN+rVV10 converged them, and any other method is a single point on those. RPBE has no dispersion term, so can put a state that dispersion binds, as it does a large adsorbed molecule, far too high. This sort missed our check against the temperatures at which chlorosilanes and TiCl₄ begin to etch fluoride powders, which tests only an order. Over 17 cases, the energy of an atom's whole removal from one flat face in r²SCAN+rVV10 put 28 of 38 like pairs (74%) in the measured order, where the mark was 75% and chance gives 50%. Those cases rest on seven slabs, and no other ligand or sort of surface was tested. With two or more ligands on the atom, one search alone can miss a far lower form. "], "members": [{"member": "CH₃", "note": "[surface] + 2 CH₄ → [vacancy] + TiF₂(CH₃)₂ + 2 HF. Around the vacancy, 1 of the surface's own O has changed site. That state's energy includes this, on which the methods can differ much.", "r²SCAN+rVV10": 7.92, "HSE06-D3(BJ)": 7.63, "rev-vdW-DF2": 7.11, "RPBE": 5.43, "ωB97M-V": 7.63}, {"member": "Cl", "note": "[surface] + 2 HCl → [vacancy] + TiF₂Cl₂ + 2 HF. Around the vacancy, 1 of the surface's own O has changed site. That state's energy includes this, on which the methods can differ much.", "r²SCAN+rVV10": 3.96, "HSE06-D3(BJ)": 3.89, "rev-vdW-DF2": 3.26, "RPBE": 1.63, "ωB97M-V": 4.0}, {"member": "H", "note": "[surface] + 2 H₂ → [vacancy] + TiH₂F₂ + 2 HF. Around the vacancy, 1 of the surface's own O has changed site. That state's energy includes this, on which the methods can differ much.", "r²SCAN+rVV10": 7.85, "HSE06-D3(BJ)": 7.4, "rev-vdW-DF2": 7.03, "RPBE": 5.16, "ωB97M-V": 7.35}, {"member": "HCOO", "note": "[surface] + 2 HCOOH → [vacancy] + TiF₂(HCOO)₂ + 2 HF. Around the vacancy, 1 of the surface's own O has changed site. That state's energy includes this, on which the methods can differ much.", "r²SCAN+rVV10": 4.18, "HSE06-D3(BJ)": 4.31, "rev-vdW-DF2": 3.6, "RPBE": 2.3, "ωB97M-V": 4.19}, {"member": "I", "note": "[surface] + 2 HI → [vacancy] + TiF₂I₂ + 2 HF. Around the vacancy, 1 of the surface's own O has changed site. That state's energy includes this, on which the methods can differ much.", "r²SCAN+rVV10": 4.14, "HSE06-D3(BJ)": 4.02, "rev-vdW-DF2": 3.45, "RPBE": 1.8, "ωB97M-V": 4.28}, {"member": "Me₂amd", "note": "[surface] + 2 H(Me₂amd) → [vacancy] + TiF₂(Me₂amd)₂ + 2 HF. Around the vacancy, 1 of the surface's own O has changed site. That state's energy includes this, on which the methods can differ much.", "r²SCAN+rVV10": 4.48, "HSE06-D3(BJ)": 4.42, "rev-vdW-DF2": 3.8, "RPBE": 2.79, "ωB97M-V": 4.42}, {"member": "NMe₂", "note": "[surface] + 2 HNMe₂ → [vacancy] + TiF₂(NMe₂)₂ + 2 HF. Around the vacancy, 1 of the surface's own O has changed site. That state's energy includes this, on which the methods can differ much.", "r²SCAN+rVV10": 5.3, "HSE06-D3(BJ)": 5.19, "rev-vdW-DF2": 4.48, "RPBE": 3.09, "ωB97M-V": 5.28}, {"member": "acac", "note": "[surface] + 2 Hacac → [vacancy] + TiF₂(acac)₂ + 2 HF. Around the vacancy, 1 of the surface's own O has changed site. That state's energy includes this, on which the methods can differ much. Its own record lists a doubt.", "r²SCAN+rVV10": 3.42, "HSE06-D3(BJ)": 3.5, "rev-vdW-DF2": 2.9, "RPBE": 1.83, "ωB97M-V": 3.33}, {"member": "hfac", "note": "[surface] + 2 Hhfac → [vacancy] + TiF₂(hfac)₂ + 2 HF. Around the vacancy, 1 of the surface's own O has changed site. That state's energy includes this, on which the methods can differ much. Its own record lists a doubt.", "r²SCAN+rVV10": 3.45, "HSE06-D3(BJ)": 3.59, "rev-vdW-DF2": 2.94, "RPBE": 1.93, "ωB97M-V": 3.43}], "agreement": {"margin": 0.03, "all methods but RPBE": {"on_each_member's_sign": {"agree": 9, "disagree": 0}, "on_each_pair's_order": {"agree": 34, "disagree": 1, "too_close_to_tell": 1}}, "all methods": {"on_each_member's_sign": {"agree": 9, "disagree": 0}, "on_each_pair's_order": {"agree": 30, "disagree": 4, "too_close_to_tell": 2}}, "HSE06-D3(BJ) against r²SCAN+rVV10": {"on_each_member's_sign": {"agree": 9, "disagree": 0}, "on_each_pair's_order": {"agree": 35, "disagree": 0, "too_close_to_tell": 1}, "mean_difference": -0.0833, "mean_absolute_difference_as_percent_of_the_mean_size": 3.2, "mean_absolute_difference_in_changes_between_members_as_percent_of_their_mean_size": 11.9}, "rev-vdW-DF2 against r²SCAN+rVV10": {"on_each_member's_sign": {"agree": 9, "disagree": 0}, "on_each_pair's_order": {"agree": 35, "disagree": 0, "too_close_to_tell": 1}, "mean_difference": -0.681, "mean_absolute_difference_as_percent_of_the_mean_size": 13.7, "mean_absolute_difference_in_changes_between_members_as_percent_of_their_mean_size": 7.7}, "ωB97M-V against r²SCAN+rVV10": {"on_each_member's_sign": {"agree": 9, "disagree": 0}, "on_each_pair's_order": {"agree": 34, "disagree": 1, "too_close_to_tell": 1}, "mean_difference": -0.0878, "mean_absolute_difference_as_percent_of_the_mean_size": 2.6, "mean_absolute_difference_in_changes_between_members_as_percent_of_their_mean_size": 11.1}, "RPBE against r²SCAN+rVV10": {"on_each_member's_sign": {"agree": 9, "disagree": 0}, "on_each_pair's_order": {"agree": 31, "disagree": 3, "too_close_to_tell": 2}, "mean_difference": -2.08, "mean_absolute_difference_as_percent_of_the_mean_size": 41.9, "mean_absolute_difference_in_changes_between_members_as_percent_of_their_mean_size": 26.7}}}]}